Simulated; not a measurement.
{"formula": "NiVSbO6", "space_group": "P-31c", "property": "relaxed structure and formation energy", "method": {"name": "r²SCAN+U (U = 2.4 eV on Ni and 1 eV on V)", "program": "dft", "known_error": "On oxides and halides with a U in our tests, it missed measured formation enthalpies by 0.03 eV per atom and volumes by 1% on average. Its competing phases and elements may have used any of our builds. Put on one zero, their energies agreed within 0.13 meV per atom in nine of ten, but about one magnetic run in fifty ended in another state."}, "notes": ["A learned potential took the relaxation's first steps, and DFT finished it. No distortion of lower symmetry was looked for, except any that an order of spins or orbitals brings, so the crystal may be unstable against one.", "The values with spin–orbit coupling rest on a further run, with no atom moved and the spins started along c. All the others leave it out.", "The hull is built from a list of measured and predicted phases of these elements, in the same method. Most of those were relaxed by a learned potential and then loosely by DFT, which in a few left the potential's cell as it was.", "The energies of the metals with a U, and of O₂, F₂ and Cl₂, each have a shift that is fitted to measured formation enthalpies.", "The formation energy is relative to Ni's fitted energy, V's fitted energy, rhombohedral Sb and O₂'s fitted energy.", "Our list of phases has no other structure of this formula, so none was compared.", "Its gap is called direct or indirect in the zone of the magnetic cell, which is twice as large as the crystal's primitive cell and folds its bands.", "In our tests on oxides of divalent Mn or Ni, the gap in r²SCAN with a U was mostly too narrow, by up to 1.8 eV.", "r²SCAN+U can choose the wrong magnetic order, or give one to a crystal that really has none."], "values": {"formation_energy_eV_per_atom": -1.719, "energy_above_hull_meV_per_atom": 144, "band_gap_eV": 1.62, "gap_is_direct": true, "least_direct_gap_eV": 1.62, "density_g_per_cm3": 5.67, "volume_Å3_per_atom": 10.66, "magnetic_order": "antiferromagnetic", "kind_of_order_is_decided_in_this_method": true, "net_moment_μB_per_formula_unit": 0.0, "formation_energy_with_spin_orbit_eV_per_atom": -1.715, "band_gap_with_spin_orbit_eV": 1.62, "dimensions_of_bonding": 3, "is_polar": false, "nearest_neighbours_Å": {"V–O": 1.88, "Sb–O": 1.98, "Ni–O": 2.12}, "neighbours": {"Ni": "6 O at 2.12 Å [NiO₆ octahedron]", "V": "6 O at 1.88 Å [VO₆ octahedron, angles 85 to 92°]", "Sb": "6 O at 1.98 Å [SbO₆ octahedron, angles 80 to 95°]", "O": "1 V at 1.88 Å, 1 Sb at 1.98 Å and 1 Ni at 2.12 Å"}, "shortest_distances_of_other_pairs_Å": {"V–Sb": 2.9, "Ni–V": 3.64, "Ni–Sb": 3.64}, "lowest_mixture_of_other_formulas": [{"formula": "NiSb2O6", "space_group": "P4_2/mnm", "share_of_atoms": 0.5, "formation_energy_eV_per_atom": -1.619, "structure_is_from": "the Materials Project"}, {"formula": "NiV2O6", "space_group": "P-1", "share_of_atoms": 0.5, "formation_energy_eV_per_atom": -2.107, "structure_is_from": "the Materials Project"}], "energy_above_that_mixture_meV_per_atom": 144}, "structure": {"cell": {"a": 5.021, "c": 8.791}, "sites": [["Ni", "2b", 0, 0, 0], ["V", "2c", "1/3", "2/3", 0.25], ["Sb", "2d", "2/3", "1/3", 0.25], ["O", "12i", 0.015, 0.3604, 0.1319]], "relaxed_in": "r²SCAN+U (U = 2.4 eV on Ni and 1 eV on V)", "before_relaxation": {"source": "a calculated one from the Alexandria database", "space_group": "P-31c", "cell": {"a": 5.09, "c": 8.949}, "sites": [["Ni", "2b", 0, 0, 0], ["V", "2c", "1/3", "2/3", 0.25], ["Sb", "2d", "2/3", "1/3", 0.25], ["O", "12i", 0.0145, 0.3604, 0.1321]]}}, "notes_on_the_results": {"notes": ["Through its 6 O, Ni shares corners with 6 V and 6 Sb. Through its 6 O, V shares edges with 3 Sb, and corners with 6 Ni. Through its 6 O, Sb shares edges with 3 V, and corners with 6 Ni.", "Occupations of the d shells' natural orbitals, out of 1 for each spin, with U = 2.4 eV on Ni and 1 eV on V: Ni, majority 1.00 × 3, 0.99 × 2 and minority 0.99 × 3, 0.12 × 2; V, 0.39, 0.38, 0.26 × 2, 0.25 in both spins."]}, "run_times": {"relaxation_and_ground_state": ["The learned potential PET-OMat, first guess at the structure, which DFT may not use (18 atoms): 7 s on 4 vCPUs (Intel Xeon).", "r²SCAN+U single point, 7 runs (18 atoms): from 8 s (75 k-points, light settings) to 15 s (108 k-points, spin-polarised, light settings) on 4 vCPUs (AMD EPYC), summing to 89 s.", "r²SCAN+U single point, 7 runs (spin-polarised): from 11 s (18 atoms, 320 k-points) to 41 s (72 atoms, 24 k-points, light settings) on 16 vCPUs (AMD EPYC), summing to 2.7 min.", "r²SCAN+U relaxation (18 atoms, 48 k-points, spin-polarised, 6 steps): 10 s on 16 vCPUs (AMD EPYC).", "r²SCAN+U single point with band energies, 3 runs (36 atoms, spin-polarised): from 15 s (16 k-points, bands at 11 k-points) to 55 s (160 k-points, bands at 46 k-points) on 16 vCPUs (AMD EPYC), summing to 1.8 min.", "r²SCAN+U+SOC single point with band energies (36 atoms, 16 k-points, bands at 11 k-points): 53 s on 16 vCPUs (AMD EPYC).", "Together these used 95 vCPU-minutes."]}}